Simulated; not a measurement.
{"formula": "CsPbCl3", "space_group": "Pm-3m", "property": "an insulator's band gap by Slater's half-occupation idea, a semilocal stand-in for GW", "method": {"name": "the DFT-1/2 method, starting from the crystal as relaxed in r²SCAN+rVV10", "program": "VASP 6.6.1; Quantum ESPRESSO 7.5 for the free atoms' tabulated potentials", "run_in": "PBEsol-1/2", "in_general": "Ferreira, Marques and Teles's method (2008) adds to PBEsol the change in an atom's potential on losing half an electron, cut off to give the widest gap. It is self-consistent, without spin–orbit coupling. Quantum ESPRESSO's atomic code gives that change in the potential, and VASP the levels. Our own scripts trim the change, add it to the PAW data, choose the shells and radii, and find the band edges.", "caveats": ["Its base functional and its rule for d shells were kept here partly because the alternatives overshot measured gaps further, and this crystal may have been among those compared."]}, "structure": {"cell": {"a": 5.627}, "sites": [["Cs", "1a", 0, 0, 0], ["Pb", "1b", 0.5, 0.5, 0.5], ["Cl", "3c", 0, 0.5, 0.5]], "relaxed_in": "r²SCAN+rVV10", "starting_structure": "a calculated one from the Materials Project"}, "values": {"band_gap_in_PBEsol-1/2_in_eV": 3.66, "excess_of_the_least_direct_gap_over_the_band_gap_in_PBEsol-1/2_in_eV": 0}, "notes_on_the_results": {"notes": ["Band gap in PBEsol-1/2, by VASP, on the structure that r²SCAN+rVV10 gave: 3.66 eV, direct, at R.", "In plain PBEsol, the valence top's projection on the atoms' orbitals is 60% Cl p and 40% Pb s. Half an electron was taken from each of Cl 3p and Pb 6s.", "The radii were scanned on a coarser k-mesh, where plain PBEsol gives a gap of 1.87 eV. With Cl 3p's potential cut off at 1.43, 1.67 and 1.96 Å, the gap is 3.52, 3.67 and 3.50 eV, against 2.19 without it, so 1.67 Å was taken. With Pb 6s's potential cut off at 1.04, 1.22 and 1.42 Å, the gap is 3.59, 3.67 and 3.58 eV, against 3.28 without it, so 1.21 Å was taken, at the peak of a curve through those.", "With the correction, the projection is 57% Cl p and 43% Pb s at the valence top, and 78% Pb p and 11% Cl s at the conduction bottom. Spin–orbit coupling, which is left out, would lower a bottom of Pb p and narrow the gap.", "Band gap in r²SCAN+rVV10 itself, by our DFT code in the ground state: 2.31 eV, direct, at R."]}, "run_times": {"this_calculation": ["VASP, PBEsol-1/2 ground state and band-edge search, with the coarser runs that choose the correction (5 atoms, 54 k-points): 3.2 min on 16 vCPUs (AMD EPYC)."]}}